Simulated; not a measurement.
{"material": "amorphous CaO on monolayer WSe₂", "family": "amorphous insulators on monolayer channels", "design": {"channel": "WSe2", "host": "Ca", "guest": null, "share": 0.5, "nitrogen": 0}, "what": "one periodic stack of partly crystallised CaO and monolayer WSe₂, with two interfaces", "formula": "Ca66W12H8O70Se24", "method": "A stack is periodic, with one perfect trigonal prismatic sheet of 12 formula units between the two faces of a film of the insulator. The film was melted and quenched alone by the learned potential PET-MAD, with every mass set to 25 u, and four hydrogens on each face, which extra anions balance (two H₂O in an oxide). Restraints kept it within 21 Å, the anions apart, and each hydrogen on an anion near its face. That potential, with D3's dispersion, laid the sheet on the film and set the stack's height. Then r²SCAN+rVV10 relaxed its atoms for up to about eight steps at Γ, and r²SCAN at one other k-point lined up the sheet and the film's middle by the potentials at their atoms. The insulator's edges are medians over 6 cells of the glass alone, which PET-MAD quenched and r²SCAN relaxed. They are from PBE0 with 1/ε∞ of exact exchange, in one snapshot of PET-MAD's zero-point and 300 K vibrations. The sheet is cut from the 2H crystal, as r²SCAN+rVV10 relaxes that. Its edges are the free sheet's in HSE06, each moved as spin–orbit coupling moves r²SCAN's. The code is our DFT code, but for the crystal, the spin–orbit shifts and the glass's ε∞, which are VASP's.", "check_against_measurements": {"summary": "This method failed its check, against 20 barriers for holes by photoemission on MoS₂ and WS₂ of one or more layers. A change of insulator was 1.31 eV off (root mean square), where 0.5 was allowed and predicting no change gives 1.28. The values were 1.0 eV off, and the worst, one each of TiO₂ and ZnO, 2.5 eV. Three changes of channel on silica were 0.95 eV off, against 0.57. Six conduction edges by internal photoemission were from 0.4 eV too low to 1.4 eV too high. These figures are from before hydrogen was tethered to the anions in the melt. The channel's gap, which the barrier for electrons subtracts, is unchecked, as are the density, the permittivity and the bonds.", "properties": {}}, "caveats": ["The barriers rest on the dipoles of the film's faces, which the potential and the assumed amount of hydrogen set, and the standard errors leave that out. The potential feels no long-range field, and nothing keeps a film unpolarised. So a stack's barriers are for the film's middle, between faces whose own can differ by 2 eV. An insulator that is grown on a sheet may meet it quite differently, and its screening of the sheet's gap isn't included.", "A stack has a gap if r²SCAN gives it over 0.3 eV at its one k-point. The others are averaged in, and the mean is unsound if they are the majority.", "By our own rule, a cell is partly crystallised if its cations' strongest Bragg peak is over half a perfect crystal's. Glassy ones have 0.15 to 0.4 of it, and some lie between.", "The hybrid's gaps of these glasses can miss those of real films by about 2 eV either way. Silica's is 9.9 eV against a measured 8.9 (Afanas'ev and Stesmans, 2000).", "The quick quench leaves defects in some films, such as molecules of water, or silicon with under four anions."], "caution": "Some of these results are doubtful; see the notes after them.", "this_stack": {"electron_barrier_ev": 3.117, "hole_barrier_ev": -0.112, "r2scan_gap_at_one_k_point_ev": 0.077}, "mean_of_all_stacks": {"electron_barrier_ev": 2.471, "hole_barrier_ev": 0.534, "percent_with_a_gap": 81.25}, "partly_crystallised": true, "strongest_bragg_peak_of_the_cations": 0.868, "closest_pair_across_without_hydrogen": {"atoms": "Se–O", "angstrom": 3.06}, "hydrogens_on_no_anion": 0, "oxygens_with_two_or_more_hydrogens": 0, "quench_ps": 15.6, "structure_from_learned_potential": {"lattice_angstrom": [[11.424, 0.0, 0.0], [-5.712, 9.894, 0.0], [0.0, 0.0, 26.256]], "sites_fractional": [["W", 0.1754, 0.6778, 0.0604], ["Se", 0.8418, 0.3444, 0.9967], ["Se", 0.8428, 0.3449, 0.1241], ["W", 0.343, 0.012, 0.0607], ["Se", 0.0084, 0.6773, 0.9971], ["Se", 0.0083, 0.6768, 0.1238], ["W", 0.1754, 0.1782, 0.0604], ["Se", 0.8408, 0.8449, 0.0006], ["Se", 0.8423, 0.8445, 0.1245], ["W", 0.3433, 0.5119, 0.0598], ["Se", 0.0093, 0.1771, 0.9966], ["Se", 0.0109, 0.1797, 0.1245], ["W", 0.508, 0.8434, 0.0606], ["Se", 0.1754, 0.5107, 0.9967], ["Se", 0.1761, 0.5107, 0.1223], ["W", 0.5106, 0.346, 0.0606], ["Se", 0.1756, 0.011, 0.9973], ["Se", 0.1757, 0.0104, 0.1232], ["W", 0.6737, 0.6753, 0.0617], ["Se", 0.3426, 0.344, 0.9968], ["Se", 0.3438, 0.3469, 0.1226], ["W", 0.8448, 0.0144, 0.0618], ["Se", 0.5103, 0.6779, 0.9972], ["Se", 0.5077, 0.6776, 0.1244], ["W", 0.6762, 0.1805, 0.0609], ["Se", 0.3413, 0.845, 0.998], ["Se", 0.3419, 0.8445, 0.1239], ["W", 0.8412, 0.5103, 0.0606], ["Se", 0.5093, 0.1785, 0.9974], ["Se", 0.5089, 0.1789, 0.1242], ["W", 0.0097, 0.844, 0.061], ["Se", 0.6759, 0.5118, 0.9971], ["Se", 0.6761, 0.5107, 0.1249], ["W", 0.008, 0.3433, 0.0601], ["Se", 0.6783, 0.0137, 0.999], ["Se", 0.674, 0.0111, 0.123], ["O", 0.9599, 0.6322, 0.8088], ["O", 0.2251, 0.184, 0.2269], ["Ca", 0.7091, 0.8445, 0.8974], ["Ca", 0.3989, 0.7484, 0.7155], ["O", 0.9261, 0.6399, 0.6843], ["O", 0.9067, 0.6739, 0.557], ["Ca", 0.5046, 0.4054, 0.4234], ["O", 0.0495, 0.2571, 0.5219], ["Ca", 0.5358, 0.3271, 0.6825], ["Ca", 0.9477, 0.8465, 0.3593], ["O", 0.0064, 0.4156, 0.7336], ["O", 0.7067, 0.1496, 0.3346], ["O", 0.1738, 0.8198, 0.4822], ["Ca", 0.7787, 0.6579, 0.8171], ["Ca", 0.7088, 0.7461, 0.4335], ["O", 0.6058, 0.6948, 0.8336], ["O", 0.6956, 0.3247, 0.5471], ["Ca", 0.7336, 0.7141, 0.5621], ["O", 0.4218, 0.1674, 0.6211], ["Ca", 0.9946, 0.0078, 0.828], ["O", 0.4266, 0.7666, 0.3029], ["O", 0.6507, 0.4812, 0.7639], ["O", 0.1447, 0.9992, 0.6898], ["Ca", 0.3199, 0.9701, 0.6691], ["O", 0.4758, 0.9732, 0.5366], ["Ca", 0.1732, 0.2564, 0.3541], ["O", 0.7725, 0.0988, 0.5909], ["O", 0.9432, 0.4795, 0.3395], ["O", 0.7483, 0.1228, 0.4626], ["Ca", 0.8094, 0.4843, 0.61], ["O", 0.2001, 0.8, 0.6114], ["Ca", 0.4232, 0.7155, 0.8397], ["Ca", 0.1036, 0.612, 0.6633], ["Ca", 0.4183, 0.2936, 0.2774], ["O", 0.6349, 0.5194, 0.6305], ["O", 0.8939, 0.8098, 0.8859], ["O", 0.3107, 0.5677, 0.7773], ["Ca", 0.6182, 0.6071, 0.2955], ["Ca", 0.1819, 0.9697, 0.2708], ["O", 0.0299, 0.279, 0.4041], ["O", 0.2247, 0.7052, 0.8677], ["Ca", 0.0729, 0.7778, 0.871], ["O", 0.5184, 0.911, 0.7895], ["Ca", 0.3764, 0.779, 0.5865], ["O", 0.2586, 0.6078, 0.5288], ["Ca", 0.6504, 0.9381, 0.5169], ["Ca", 0.5377, 0.9969, 0.2803], ["Ca", 0.485, 0.5369, 0.7625], ["O", 0.6157, 0.5547, 0.501], ["O", 0.7268, 0.2467, 0.7984], ["O", 0.3296, 0.4371, 0.443], ["Ca", 0.4392, 0.5912, 0.5058], ["Ca", 0.5935, 0.1337, 0.5984], ["Ca", 0.0084, 0.8691, 0.4896], ["Ca", 0.251, 0.1511, 0.7518], ["Ca", 0.1856, 0.3884, 0.7139], ["Ca", 0.225, 0.2346, 0.4897], ["Ca", 0.1854, 0.368, 0.2365], ["Ca", 0.9057, 0.2166, 0.7826], ["O", 0.4987, 0.9401, 0.6624], ["O", 0.8067, 0.9357, 0.3795], ["O", 0.0485, 0.5097, 0.2395], ["Ca", 0.3452, 0.9491, 0.8008], ["Ca", 0.5639, 0.2866, 0.8086], ["O", 0.3567, 0.4717, 0.2901], ["Ca", 0.2419, 0.1959, 0.6233], ["Ca", 0.6739, 0.9082, 0.6436], ["Ca", 0.3503, 0.8122, 0.4517], ["O", 0.8291, 0.9031, 0.5097], ["O", 0.2802, 0.5785, 0.656], ["Ca", 0.2967, 0.0051, 0.5348], ["Ca", 0.0381, 0.648, 0.4063], ["O", 0.1241, 0.0266, 0.5656], ["O", 0.2293, 0.6336, 0.3977], ["Ca", 0.89, 0.0214, 0.2983], ["Ca", 0.6357, 0.9809, 0.3939], ["Ca", 0.8681, 0.2881, 0.5253], ["Ca", 0.4591, 0.5567, 0.6348], ["O", 0.8362, 0.7669, 0.2845], ["O", 0.9624, 0.4789, 0.4718], ["O", 0.3638, 0.3558, 0.7084], ["O", 0.4046, 0.2089, 0.4938], ["O", 0.8498, 0.8704, 0.6365], ["Ca", 0.9303, 0.0854, 0.4428], ["Ca", 0.7854, 0.5147, 0.4794], ["Ca", 0.95, 0.0669, 0.5708], ["Ca", 0.2717, 0.0449, 0.3896], ["Ca", 0.9678, 0.0348, 0.6985], ["Ca", 0.7568, 0.6855, 0.6894], ["O", 0.5796, 0.7154, 0.7077], ["Ca", 0.8897, 0.2602, 0.6545], ["O", 0.8077, 0.0239, 0.8439], ["Ca", 0.1726, 0.6306, 0.3145], ["Ca", 0.5841, 0.2525, 0.3459], ["O", 0.0297, 0.2467, 0.2875], ["Ca", 0.8754, 0.2993, 0.2807], ["O", 0.7448, 0.0608, 0.2425], ["O", 0.4068, 0.0841, 0.2822], ["Ca", 0.0807, 0.6405, 0.5354], ["Ca", 0.399, 0.5957, 0.3743], ["O", 0.4648, 0.1171, 0.8662], ["O", 0.5342, 0.7853, 0.4519], ["Ca", 0.6142, 0.0997, 0.726], ["O", 0.1559, 0.9531, 0.8171], ["Ca", 0.5183, 0.3628, 0.5538], ["O", 0.9865, 0.4498, 0.6018], ["O", 0.5286, 0.8735, 0.9008], ["O", 0.8904, 0.7112, 0.4306], ["O", 0.1118, 0.0518, 0.4399], ["O", 0.2263, 0.7779, 0.739], ["Ca", 0.1644, 0.42, 0.5825], ["Ca", 0.5674, 0.1632, 0.4709], ["Ca", 0.8549, 0.3152, 0.3998], ["O", 0.069, 0.2279, 0.6474], ["O", 0.4523, 0.0118, 0.4079], ["O", 0.0984, 0.7766, 0.3255], ["Ca", 0.0273, 0.8396, 0.6169], ["O", 0.345, 0.3933, 0.575], ["O", 0.0778, 0.179, 0.7714], ["Ca", 0.8317, 0.4526, 0.7412], ["Ca", 0.6962, 0.8792, 0.7713], ["O", 0.7923, 0.0677, 0.7169], ["Ca", 0.6419, 0.0722, 0.8563], ["Ca", 0.0473, 0.808, 0.7451], ["Ca", 0.1268, 0.5855, 0.7903], ["O", 0.5563, 0.7466, 0.5812], ["O", 0.4397, 0.1355, 0.7483], ["O", 0.5891, 0.5966, 0.3764], ["Ca", 0.8818, 0.592, 0.2853], ["O", 0.6505, 0.4291, 0.2835], ["O", 0.6728, 0.347, 0.4218], ["O", 0.3846, 0.2568, 0.3624], ["O", 0.8712, 0.8415, 0.7637], ["O", 0.7153, 0.2953, 0.6751], ["Ca", 0.144, 0.4527, 0.4543], ["O", 0.1001, 0.0435, 0.3269], ["H", 0.7545, 0.0399, 0.208], ["H", 0.4273, 0.6977, 0.2816], ["H", 0.0629, 0.54, 0.2048], ["H", 0.2501, 0.1759, 0.1928], ["H", 0.8998, 0.8086, 0.9227], ["H", 0.4215, 0.1078, 0.8985], ["H", 0.479, 0.8725, 0.9306], ["H", 0.2349, 0.6887, 0.903]]}, "structure_after_r2scan": {"lattice_angstrom": [[11.424, 0.0, 0.0], [-5.712, 9.894, 0.0], [0.0, 0.0, 26.256]], "sites_fractional": [["W", 0.1797, 0.7068, 0.0632], ["Se", 0.8456, 0.3728, 0.0006], ["Se", 0.8464, 0.3722, 0.1278], ["W", 0.3457, 0.0392, 0.0637], ["Se", 0.012, 0.7047, 0.9998], ["Se", 0.0134, 0.7052, 0.1281], ["W", 0.176, 0.2033, 0.0638], ["Se", 0.8445, 0.8734, 0.0031], ["Se", 0.8465, 0.8723, 0.1284], ["W", 0.3482, 0.5397, 0.0629], ["Se", 0.0121, 0.2057, 0.9997], ["Se", 0.0145, 0.2081, 0.1289], ["W", 0.5089, 0.8691, 0.0632], ["Se", 0.1795, 0.5386, 0.9996], ["Se", 0.1816, 0.5395, 0.1257], ["W", 0.5141, 0.3739, 0.0642], ["Se", 0.1783, 0.0376, 0.9998], ["Se", 0.178, 0.0364, 0.127], ["W", 0.6783, 0.7026, 0.0653], ["Se", 0.3453, 0.3702, 0.0001], ["Se", 0.3451, 0.3729, 0.1266], ["W", 0.8492, 0.0434, 0.0651], ["Se", 0.5149, 0.704, 0.0005], ["Se", 0.5116, 0.705, 0.128], ["W", 0.6786, 0.207, 0.0641], ["Se", 0.344, 0.8732, 0.9997], ["Se", 0.3449, 0.8724, 0.1276], ["W", 0.8452, 0.5396, 0.0644], ["Se", 0.5128, 0.2071, 0.0004], ["Se", 0.5116, 0.2057, 0.1282], ["W", 0.0131, 0.8706, 0.0641], ["Se", 0.6795, 0.5392, 0.0003], ["Se", 0.6794, 0.5377, 0.1293], ["W", 0.0127, 0.3713, 0.0636], ["Se", 0.6805, 0.0404, 0.0014], ["Se", 0.6749, 0.0372, 0.1262], ["O", 0.955, 0.6206, 0.8084], ["O", 0.2462, 0.197, 0.2268], ["Ca", 0.7061, 0.8329, 0.8955], ["Ca", 0.3932, 0.7353, 0.7143], ["O", 0.9201, 0.6281, 0.6834], ["O", 0.903, 0.6651, 0.5551], ["Ca", 0.5044, 0.3981, 0.4198], ["O", 0.0429, 0.2489, 0.5199], ["Ca", 0.5292, 0.3136, 0.6807], ["Ca", 0.9587, 0.8551, 0.3625], ["O", 0.0014, 0.4054, 0.7331], ["O", 0.7138, 0.1405, 0.331], ["O", 0.1753, 0.8221, 0.4789], ["Ca", 0.7712, 0.643, 0.816], ["Ca", 0.7088, 0.7385, 0.4327], ["O", 0.602, 0.684, 0.8336], ["O", 0.6879, 0.3123, 0.5451], ["Ca", 0.7273, 0.7015, 0.5608], ["O", 0.4144, 0.1532, 0.6185], ["Ca", 0.9874, 0.9945, 0.825], ["O", 0.4459, 0.7697, 0.3015], ["O", 0.6435, 0.4671, 0.7636], ["O", 0.1389, 0.9875, 0.6893], ["Ca", 0.314, 0.9575, 0.6685], ["O", 0.4715, 0.9609, 0.5346], ["Ca", 0.1798, 0.256, 0.3563], ["O", 0.7669, 0.0878, 0.5899], ["O", 0.9478, 0.4798, 0.338], ["O", 0.7444, 0.1141, 0.4613], ["Ca", 0.8035, 0.4732, 0.6079], ["O", 0.1959, 0.7921, 0.6088], ["Ca", 0.4201, 0.7044, 0.8389], ["Ca", 0.0981, 0.6019, 0.6613], ["Ca", 0.4365, 0.3091, 0.2792], ["O", 0.6277, 0.5057, 0.6284], ["O", 0.8865, 0.7959, 0.8877], ["O", 0.3059, 0.5566, 0.7778], ["Ca", 0.6204, 0.6257, 0.2942], ["Ca", 0.206, 0.9827, 0.2784], ["O", 0.0252, 0.2739, 0.4019], ["O", 0.2349, 0.7228, 0.8636], ["Ca", 0.0651, 0.7677, 0.8683], ["O", 0.5136, 0.8977, 0.7895], ["Ca", 0.3722, 0.7674, 0.5856], ["O", 0.2546, 0.5993, 0.5268], ["Ca", 0.6462, 0.9272, 0.5153], ["Ca", 0.5574, 0.9956, 0.2719], ["Ca", 0.478, 0.5225, 0.7608], ["O", 0.6098, 0.5417, 0.4987], ["O", 0.7198, 0.2326, 0.7974], ["O", 0.3241, 0.4244, 0.4398], ["Ca", 0.4346, 0.5801, 0.5042], ["Ca", 0.5887, 0.1214, 0.5975], ["Ca", 0.0027, 0.8613, 0.4905], ["Ca", 0.2458, 0.1396, 0.7508], ["Ca", 0.1789, 0.3762, 0.7125], ["Ca", 0.2205, 0.2282, 0.4926], ["Ca", 0.1978, 0.3745, 0.2383], ["Ca", 0.9005, 0.2058, 0.7811], ["O", 0.4926, 0.9272, 0.6615], ["O", 0.8071, 0.9296, 0.3801], ["O", 0.0743, 0.5, 0.2379], ["Ca", 0.3374, 0.9338, 0.7995], ["Ca", 0.5571, 0.2724, 0.808], ["O", 0.3672, 0.4828, 0.2916], ["Ca", 0.236, 0.1851, 0.6233], ["Ca", 0.6679, 0.8956, 0.6419], ["Ca", 0.3522, 0.8092, 0.4517], ["O", 0.8232, 0.8922, 0.5091], ["O", 0.2743, 0.5669, 0.6549], ["Ca", 0.2931, 0.9937, 0.5386], ["Ca", 0.0415, 0.6472, 0.4061], ["O", 0.1185, 0.0182, 0.565], ["O", 0.2312, 0.6317, 0.3972], ["Ca", 0.8954, 0.0234, 0.3002], ["Ca", 0.6345, 0.9701, 0.391], ["Ca", 0.8641, 0.2808, 0.5241], ["Ca", 0.4521, 0.5426, 0.6328], ["O", 0.8409, 0.7823, 0.2869], ["O", 0.9605, 0.4733, 0.4699], ["O", 0.3569, 0.3435, 0.7062], ["O", 0.3923, 0.187, 0.4886], ["O", 0.8437, 0.8585, 0.6357], ["Ca", 0.925, 0.0813, 0.443], ["Ca", 0.7822, 0.5068, 0.4772], ["Ca", 0.9439, 0.057, 0.5697], ["Ca", 0.2781, 0.0477, 0.407], ["Ca", 0.9621, 0.0237, 0.6968], ["Ca", 0.7497, 0.6721, 0.6876], ["O", 0.5729, 0.7016, 0.7071], ["Ca", 0.8836, 0.249, 0.6529], ["O", 0.8018, 0.0102, 0.8435], ["Ca", 0.1774, 0.6311, 0.3142], ["Ca", 0.5653, 0.211, 0.348], ["O", 0.0427, 0.2505, 0.2886], ["Ca", 0.8872, 0.3023, 0.2805], ["O", 0.7683, 0.0698, 0.2371], ["O", 0.435, 0.0942, 0.2733], ["Ca", 0.0786, 0.6351, 0.5333], ["Ca", 0.4049, 0.5993, 0.3763], ["O", 0.4612, 0.1028, 0.8665], ["O", 0.5298, 0.7732, 0.4488], ["Ca", 0.6085, 0.0873, 0.7247], ["O", 0.15, 0.9426, 0.8159], ["Ca", 0.511, 0.3487, 0.5508], ["O", 0.9809, 0.4399, 0.5999], ["O", 0.5267, 0.8615, 0.9037], ["O", 0.8903, 0.7052, 0.4296], ["O", 0.1016, 0.0471, 0.4413], ["O", 0.2203, 0.766, 0.7372], ["Ca", 0.1585, 0.4105, 0.5811], ["Ca", 0.5684, 0.1549, 0.4717], ["Ca", 0.8515, 0.3117, 0.3981], ["O", 0.0632, 0.2178, 0.6464], ["O", 0.4583, 0.0113, 0.405], ["O", 0.1013, 0.777, 0.3247], ["Ca", 0.0211, 0.8291, 0.6159], ["O", 0.3368, 0.3787, 0.5717], ["O", 0.0719, 0.1672, 0.7701], ["Ca", 0.8249, 0.4397, 0.7396], ["Ca", 0.6906, 0.866, 0.7695], ["O", 0.7869, 0.0557, 0.7165], ["Ca", 0.6341, 0.0558, 0.8532], ["Ca", 0.0406, 0.7957, 0.7434], ["Ca", 0.1229, 0.5765, 0.7886], ["O", 0.55, 0.7332, 0.5796], ["O", 0.434, 0.123, 0.7475], ["O", 0.5908, 0.59, 0.3747], ["Ca", 0.8783, 0.5997, 0.2914], ["O", 0.658, 0.4506, 0.2781], ["O", 0.6678, 0.3351, 0.4198], ["O", 0.3836, 0.2406, 0.3606], ["O", 0.865, 0.8278, 0.7636], ["O", 0.7089, 0.2829, 0.674], ["Ca", 0.142, 0.4475, 0.4526], ["O", 0.1015, 0.0467, 0.3277], ["H", 0.7991, 0.0513, 0.2058], ["H", 0.4262, 0.686, 0.2843], ["H", 0.0792, 0.553, 0.2087], ["H", 0.2955, 0.1838, 0.1998], ["H", 0.8956, 0.793, 0.9242], ["H", 0.4055, 0.0892, 0.8957], ["H", 0.4784, 0.8755, 0.9307], ["H", 0.2676, 0.7361, 0.8983]]}, "definitions": "The barrier for holes is the channel's valence edge less the insulator's, and that for electrons is the insulator's conduction edge less the channel's. By our own rule, the glass's valence edge passes over one filled level for every 20 anions, which in oxides usually puts it 0.2 to 0.7 eV under the highest, and with nitrogen can put it further. Its conduction edge passes over up to as many empty levels that are spread over fewer than ten atoms.", "notes_on_the_results": {"caveats": ["Half or more of this design's stacks partly crystallised, so its mean barriers aren't those of a wholly amorphous insulator."]}, "run_times": ["r²SCAN and HSE06 on the channel in our DFT code, 2 runs (3 to 12 atoms): 24 to 45 s each on 16 vCPUs (AMD EPYC, Intel Xeon).", "melt, quench and vibrations of the glass with PET-MAD, 6 runs (112 atoms): 1,870 to 2,284 s each on 4 vCPUs (AMD EPYC).", "r²SCAN relaxation of the glass in our DFT code, 6 runs (112 atoms): 133 to 741 s each on 16 vCPUs (AMD EPYC).", "levels of the glass in our DFT code, once with HSE06 and twice with dielectric-dependent PBE0, 6 runs (112 atoms): 326 to 710 s each on 16 vCPUs (AMD EPYC, Intel Xeon).", "melt and quench of the film with PET-MAD, 16 runs (144 atoms): 1,936 to 2,620 s each on 4 vCPUs (AMD EPYC).", "relaxation of the sheet on the film with PET-MAD and D3, 16 runs (180 atoms): 167 to 619 s each on 4 vCPUs (AMD EPYC, Intel Xeon).", "r²SCAN+rVV10 relaxation of the stack in our DFT code, 16 runs (180 atoms): 101 to 288 s each on 16 vCPUs (AMD EPYC, Intel Xeon)."]}